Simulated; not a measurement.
{"formula": "RbBa3TaO6", "space_group": "R-3c", "property": "electric field gradients and quadrupole couplings", "method": {"name": "r²SCAN", "program": "dft", "known_error": "In our tests on 74 crystals, 83 quadrupole couplings of various elements lay typically 10% from the measured ones, and within 25% four times in five, though small ones can be far off."}, "notes": ["The gradients are for atoms at rest. Vzz is the tensor's principal value of largest size. A coupling is the size of eQVzz/h, for the isotope's tabulated quadrupole moment Q (Stone, IAEA, INDC(NDS)-0833, 2021).", "Spin–orbit coupling is left out, which can move the gradients at and beside Ta. In our tests it moved some heavy elements' by next to nothing, and Bi's in Bi₂Se₃ by over half.", "The remaining notes are on the crystal's structure and ground state.", "In a wide-gap oxide of Ti, V, Nb, Ta, Mo or W, the gap in r²SCAN is typically 0 to 15% below the measured edge of absorption, by our tests."], "structure": {"cell": {"a": 10.158, "c": 13.215}, "sites": [["Rb", "6a", 0, 0, 0.25], ["Ba", "18e", 0.3576, 0, 0.25], ["Ta", "6b", 0, 0, 0], ["O", "36f", 0.0218, 0.174, 0.4137]], "relaxed_in": "r²SCAN", "starting_structure": "a guess, made by putting other elements into another crystal's structure, and relaxing or resizing it with learned potentials"}, "values": {"sites": {"Rb": {"Vzz_1e21_V_per_m2": -20.4, "asymmetry": 0.0, "Vzz_axis": "along c", "isotope": "87Rb", "quadrupole_coupling_size_MHz": 65.8, "highest_NQR_line_MHz": 32.9}, "Ba": {"Vzz_1e21_V_per_m2": -19.5, "asymmetry": 0.08, "isotope": "137Ba", "quadrupole_coupling_size_MHz": 111, "highest_NQR_line_MHz": 55.8}, "Ta": {"Vzz_1e21_V_per_m2": 4.94, "asymmetry": 0.0, "isotope": "181Ta", "quadrupole_coupling_size_MHz": 379, "highest_NQR_line_MHz": 81.1}, "O": {"Vzz_1e21_V_per_m2": -1.15, "asymmetry": 0.75, "isotope": "17O", "quadrupole_coupling_size_MHz": 0.712, "highest_NQR_line_MHz": 0.196}}}, "ground_state": {"method": "r²SCAN", "program": "dft", "energy_above_hull_meV_per_atom": 0, "magnetic_order": "none"}, "run_times": {"this_property": ["r²SCAN single point with electric field gradients (22 atoms, 108 k-points): 30 s on 4 vCPUs (Intel Xeon)."]}}